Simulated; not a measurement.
{"formula": "TiS2", "space_group": "P-3m1", "property": "point defect", "of": {"defect": "Tm on Ti's site"}, "method": {"name": "r²SCAN+rVV10 supercell at one k-point, searched from several starting structures in PBEsol, corrected for its size, and set against HSE06's band edges, with the 4f electrons of Tm held in the core, as many as Tm³⁺ has", "program": "VASP 6.6.1, with our DFT code for the band edges and the permittivity, and pydefect 0.10.1 for the correction", "known_error": "This sort of defect wasn't checked systematically, but donors' levels deeper than 0.1 eV were 0.4 eV from measured ones on average, and anion vacancies' 0.6 eV; any level at which the 4f shell of Tm gains or loses an electron is missing, and so is any charge that needs one; formation energies were 0.5 eV off for Schottky and Frenkel pairs, nearly all in halides, and a like calculation of neutral oxygen vacancies was 0.8 eV off."}, "notes": ["Charges from +1 to −1 were calculated, in a supercell of 54 atoms whose images lie 10.2 Å apart. There, at one mean-value k-point, away from Γ, VASP relaxed seven defect structures with PBEsol, and then, with r²SCAN+rVV10, the best at each charge that the defect held. A relaxation stops, often at its first step in the second functional, once it is predicted to gain under 4 meV more in the first or 8 meV in the second, and that gain is counted. One that runs out of steps may have up to 50 meV left. The size correction (after Kumagai and Oba) uses a static permittivity of 9 to 163 by axis.", "The 4f electrons of Tm are held in the core, so any band edge, level or trapping that they would bring is left out.", "Only the nearest neighbours are listed, so longer bonds may be left out."], "caution": "Some of these results are doubtful; see the notes after them.", "structure": {"cell": {"a": 3.411, "c": 5.74}, "sites": [["Ti", "1a", 0, 0, 0], ["S", "2d", "1/3", "2/3", 0.2448]], "relaxed_in": "r²SCAN+rVV10", "starting_structure": "a measured one from the Crystallography Open Database"}, "values": {"host_band_gap_eV": 0.62, "stable_charges": [0, -1], "further_charges_may_be_stable": true, "transition_levels": [{"charges": "0/-1", "above_valence_band_eV": null, "below_conduction_band_eV": null}], "formation_energy_with_fermi_level_at_valence_band_top_eV": {"0": null, "-1": 1.52}, "formation_energy_with_fermi_level_in_mid_gap_eV": 1.21, "growth_for_these_energies": {"favours_the_defect": "most", "chemical_potentials_from_elements_at_0_K_eV": {"Tm": -5.89, "Ti": -4.35}, "in_equilibrium_with": ["solid TiS₃ from the Materials Project", "solid Tm₂S₃ from the Materials Project"]}}, "ground_state": {"method": "r²SCAN+rVV10", "program": "our DFT code", "energy_above_hull_meV_per_atom": 0, "magnetic_order": "none"}, "notes_on_the_results": {"notes": ["Aligned by the mean electrostatic potential, HSE06's valence-band top lies 0.19 eV below r²SCAN+rVV10's, and its conduction-band bottom 0.31 eV above r²SCAN+rVV10's, whose gap is 0.12 eV with the supercell's settings. Unless it is said below, a deep level stays put while those edges move, so its depth changes by that edge's shift.", "The level (0/−1) isn't settled: at a charge of 0, not every starting structure settled in the search for a distortion that traps its hole. It isn't known whether the defect can turn positive.", "At a charge of −1, it has 6 S at 2.58 Å, where Ti had 6 S at 2.42 Å.", "These further numbers aren't settled. By r²SCAN+rVV10's own states, at +1, 0 and −1, (0/−1) lies 0.35 eV inside the valence band. A carrier in a wide orbital is counted from its band edge there, and moves with it from r²SCAN to HSE06. The energy of so spread a hole depends on the cell. At its one k-point, the perfect crystal's highest filled level lies 0.41 eV below the valence-band top.", "These numbers aren't settled, and are only for information. With the Fermi level at the valence-band top, the formation energy came out at 1.52 eV or less at a charge of 0. A bound isn't a run's energy, but that of the next charge with a weakly bound carrier added.", "With the Fermi level at the valence-band top, the formation energy is 2.53 eV at a charge of +1. By these runs that charge is never stable, and in a larger cell the defect may not keep it.", "The remaining notes are on the crystal's structure and ground state.", "In r²SCAN+rVV10, a gap as narrow as this crystal's is often half the real one, or less."]}, "run_times": {"this_property": ["Our DFT code, r²SCAN single point, 2 runs (3 atoms): 4 s (196 k-points) and 5 s (847 k-points) on 4 vCPUs (AMD EPYC).", "Our DFT code, r²SCAN single point with band energies, 4 runs (3 atoms): from 4 s (450 k-points, bands at 6 k-points) to 6 s (450 k-points, bands at 232 k-points) on 4 vCPUs (AMD EPYC), summing to 20 s.", "Our DFT code, HSE06 single point with band energies (3 atoms, 288 k-points, bands at 3 k-points): 19 s on 16 vCPUs (AMD EPYC).", "Our DFT code, HSE06 single point (3 atoms, 288 k-points): 8 s on 16 vCPUs (AMD EPYC).", "Our DFT code, r²SCAN DFPT Γ-point phonons, permittivity and Born charges with their ground state (3 atoms, 847 k-points, 1,372-point k-mesh for the density and further k-points of its own for the field's response): 27 s on 16 vCPUs (AMD EPYC).", "pydefect, finite-size charge corrections, 6 runs: 3 to 4 s each on 4 vCPUs (AMD EPYC), summing to 22 s.", "Its runs, timed or not, include those on the perfect crystal, and any on an element, but not those behind its hull of competing phases."]}}